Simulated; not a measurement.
{"formula": "AlSb", "space_group": "P6_3mc", "property": "point defect", "of": {"defect": "Sn on Sb's site"}, "method": {"name": "r²SCAN+rVV10 supercell at one k-point, searched from several starting structures in PBEsol, corrected for its size, and set against HSE06's band edges", "program": "VASP 6.6.1, with our DFT code for the band edges and the permittivity, and pydefect 0.10.1 for the correction", "known_error": "Twenty-four acceptors' levels were 0.26 eV from measured ones on average, and mostly too deep; formation energies were 0.5 eV off for Schottky and Frenkel pairs, nearly all in halides, and a like calculation of neutral oxygen vacancies was 0.8 eV off."}, "notes": ["Charges from +3 to −1 were calculated, in a supercell of 48 atoms whose images lie 11.2 Å apart. There, at one mean-value k-point, away from Γ, VASP relaxed 16 defect structures with PBEsol, and then, with r²SCAN+rVV10, the best at each charge that the defect held. A relaxation stops, often at its first step in the second functional, once it is predicted to gain under 4 meV more in the first or 8 meV in the second, and that gain is counted. One that runs out of steps may have up to 50 meV left. The size correction (after Kumagai and Oba) uses a static permittivity of 11.1 to 11.7 by axis.", "Only the nearest neighbours are listed, so longer bonds may be left out.", "The remaining notes are on the crystal's structure and ground state.", "The gap in r²SCAN+rVV10 is typically 20 to 30% too narrow, by our tests.", "With spin–orbit coupling a gap in r²SCAN+rVV10 is usually too narrow, so it needn't be nearer the real one than the gap without."], "caution": "Some of these results are doubtful; see the notes after them.", "values": {"host_band_gap_eV": 1.64, "stable_charges": [0, -1], "transition_levels": [{"charges": "0/-1", "above_valence_band_eV": 0.05, "below_conduction_band_eV": 1.59, "kind": "shallow acceptor"}], "formation_energy_with_fermi_level_at_valence_band_top_eV": {"0": 1.13, "-1": 1.18}, "formation_energy_with_fermi_level_in_mid_gap_eV": 0.36, "growth_for_these_energies": {"favours_the_defect": "most", "chemical_potentials_from_elements_at_0_K_eV": {"Sn": 0.0, "Sb": -0.46}, "in_equilibrium_with": ["elemental Al", "elemental Sn"]}}, "structure": {"cell": {"a": 4.339, "c": 7.156}, "sites": [["Al", "2b", "1/3", "2/3", 0], ["Sb", "2b", "1/3", "2/3", 0.3736]], "relaxed_in": "r²SCAN+rVV10", "starting_structure": "a calculated one from the Materials Project"}, "ground_state": {"method": "r²SCAN+rVV10", "program": "our DFT code", "energy_above_hull_meV_per_atom": 7, "magnetic_order": "none"}, "notes_on_the_results": {"notes": ["Aligned by the mean electrostatic potential, HSE06's valence-band top lies 0.20 eV below r²SCAN+rVV10's, and its conduction-band bottom 0.05 eV above r²SCAN+rVV10's, whose gap is 1.39 eV with the supercell's settings. These values leave out spin–orbit coupling, which narrows the ground state's gap by 0.22 eV. Unless it is said below, a deep level stays put while those edges move, so its depth changes by that edge's shift.", "The level (0/−1) is shallow: no deeper state of its hole was found by a search that began in PBEsol, and a hydrogen-like model with a calculated band mass of 0.5 free-electron masses binds it by roughly 0.054 eV.", "At a charge of −1, it has 4 Al at 2.62 Å, where Sb had 4 Al at 2.67 Å.", "With the Fermi level at the valence-band top, the formation energy is 2.73 eV at a charge of +3, 1.95 eV at +2 and 1.40 eV at +1. By these runs those charges are never stable, and in a larger cell the defect may not keep them.", "With the Fermi level less than 0.46 eV below the conduction-band bottom its energy is below zero, so it would form until it had pushed the Fermi level back.", "The remaining notes are on the crystal's structure and ground state.", "The crystal lies 7 meV per atom above another structure of this formula, a measured one (COD 9008832) in space group F-43m."]}, "run_times": {"this_property": ["Our DFT code, r²SCAN single point, 2 runs (4 atoms): 5 s (108 k-points) and 6 s (486 k-points) on 4 vCPUs (AMD EPYC).", "Our DFT code, r²SCAN single point with band energies, 3 runs (4 atoms): from 5 s (108 k-points, bands at 23 k-points) to 9 s (196 k-points, bands at 4 k-points) on 4 vCPUs, summing to 22 s.", "Our DFT code, HSE06 single point with band energies (4 atoms, 144 k-points, bands at 1 k-point): 10 s on 16 vCPUs (AMD EPYC).", "Our DFT code, r²SCAN DFPT Γ-point phonons, permittivity and Born charges with their ground state (4 atoms, 245 k-points, 600-point k-mesh for the density and further k-points of its own for the field's response): 1.9 min on 4 vCPUs (Intel Xeon).", "pydefect, finite-size charge corrections, 21 runs: 2 to 3 s each on 4 vCPUs (AMD EPYC), summing to 47 s.", "Its runs, timed or not, include those on the perfect crystal, and any on an element, but not those behind its hull of competing phases."]}}